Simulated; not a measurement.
{"material": "ScAs on AlGaSb₂(110)", "family": "semiconductors under one contact", "design": {"semiconductor": "AlGaSb2", "face": "(110)", "contact": "ScAs"}, "name": "ScAs on AlGaSb₂(110)", "semiconductor": "AlGaSb2", "semiconductor_face": "(110)", "contact": "ScAs", "contact_structure": "rock salt", "contact_space_group": "Fm-3m", "spin": "none, so any magnetic order is left out", "terminating_element": null, "segregated_element": null, "method": "Periodic cells of alternating semiconductor and contact, each with two interfaces and its own orientation of the contact, which takes the strain. The learned potential PET-MAD chose each cell's endings and arrangement. Our DFT code then relaxed all but the semiconductor's middle in r²SCAN (PAW, 480 eV). A barrier joins r²SCAN's Fermi level to the bulk's HSE06 band edges through the electrostatic potential in that middle, with spin–orbit coupling in the valence edge. It and the interface energy are means of the cell's two interfaces. The interface energy is against the bulk semiconductor and the strained contact, whose strain energy is the learned potential's, at the chemical potentials given, which are in the middle of any range that is left free, and against the pure element for any added atoms. That with no reservoir has each cell at the potentials that favour it least, of those that the two crystals allow with the difference between the two mixed elements held as given. A relaxation has settled once its forces are under 0.12 eV/Å and the next step promises under 0.03 eV, or once they are under 0.35 eV/Å and two steps have gained under 0.03 eV.", "check_against_measurements": {"summary": "The calculated electron barriers were compared with 84 published values, for cleanly laid metals and a few silicides on 16 semiconductors, and their difference between two semiconductors under one contact was 0.42 eV off (root mean square), or 0.38 eV without two partly finished cases. Diamond, SiC, GaN and ZnO were then set aside, as their barriers had been 0.6 to 1.2 eV off in separate checks of changing the contact, and on the other eleven it was 0.30 eV off, against 0.58 eV for predicting none, with barriers that were 0.16 eV too low on average, and nearly 0.4 eV on ZnS, ZnTe and CdTe. The difference between two contacts on one III–V crystal was worse than predicting none, and so was that between two nitrides or other such compounds on Si or Ge. On Ge, counting a later comparison, six of the seven contacts that were calculated under 0.35 eV measure 0.49 to 0.60. The ordered alloys, InAs, GaSb, AlSb, AlP, BP, BAs, BeTe, CdSe, the polar faces of CdS, compound contacts on any of these but Si and Ge, hole barriers, interface energies and the effect of changing the face are unchecked.", "properties": {"electron barrier": {"bar": "missed, with an error in a change of 0.42 eV, against a bar of 0.40 and 1.50 for predicting no change, once two partly finished cases are counted", "least_change_taken_as_resolved": "0.45 eV"}}, "failed": {"a barrier's change between two contacts on one III–V crystal": "an error in a change of 0.22 eV, against a bar of 0.40 and 0.17 for predicting no change", "a barrier's change between two nitrides or other such compounds on Si or Ge": "an error in a change of 0.36 eV, against a bar of 0.40 and 0.26 for predicting no change"}}, "notes": ["with one cell, the barrier is that of the arrangement found, and another search could give a different one", "arsenic's chemical potential is against its layers as r²SCAN relaxed them, which lie much further apart than in grey arsenic", "every interface is clean and at 0 K; the search lets the outer 3 to 4 Å of each crystal mix, which for a reactive metal can take up most or all of the contact, as that may be only 11 Å thick", "the search is short and can miss the lowest arrangement, and the barriers have no image lowering or band bending", "the k-mesh is shifted to leave out the zone's centre, so states at a band's very edge aren't sampled; a negative barrier means that the Fermi level lies in the band, and its size is rough", "VASP supplied the band edges' small steps from the k-mesh to the true extrema, and the spin–orbit shift", "the two mixed elements' chemical potentials differ as the energies of formation of AlSb and GaSb do, or as nearly as the contact allows", "AlGaSb₂ is an ordered crystal, which stands for the alloy with equal parts", "a parent compound's calculated gap is 0.2 to 0.4 eV too narrow, so this crystal's is probably narrower than the real alloy's"], "electron_barrier_eV": 0.62, "hole_barrier_eV": 0.23, "hse06_band_gap_eV": 0.85, "interface_energy_J_per_m2": 1.05, "interface_energy_with_no_reservoir_J_per_m2": 1.39, "values_are": "means over the cells", "cells_without_a_result": 0, "barrier_standard_error_eV": 0.14, "barrier_standard_error_is": "from the 0.14 eV by which such a contact's cells usually scatter", "chemical_potentials_against_the_elements_eV": {"Al": -0.3, "Ga": -0.23, "Sb": -0.23, "Sc": -1.61, "As": -1.61}, "cells": [{"contact_face": "(110)", "contact_strains_percent": [-2.5, -2.7], "area_angstrom2": 80.4, "formula": "Al18As26Ga18Sb35Sc28", "electron_barrier_eV": 0.62, "hole_barrier_eV": 0.23, "interface_energy_J_per_m2": 1.05, "k_mesh": [4, 4, 1], "largest_force_eV_per_angstrom": 0.048, "relaxation_settled": true, "thickest_mixed_layer_angstrom": 0.0, "contact_atoms": 54, "contact_atoms_over_3.6_angstrom_from_the_semiconductors": 36, "structure_from_the_learned_potential": {"lattice_angstrom": [[4.358, 6.152, 0.0], [-8.716, 6.152, 0.0], [-0.024, -3.567, 39.077]], "species": ["Sc", "Sc", "As", "Sc", "Sc", "As", "As", "As", "Sc", "Sc", "As", "Sc", "As", "Sc", "Ga", "Sb", "Ga", "Ga", "Sb", "Sb", "Sb", "Al", "Sb", "Sb", "Al", "Al", "Ga", "Sb", "Ga", "Ga", "Sb", "Sb", "Sb", "Al", "Sb", "Al", "Sb", "Al", "Ga", "Sb", "Ga", "Sb", "Ga", "Sb", "Sb", "Al", "Sb", "Al", "Sb", "Al", "Ga", "Sb", "Ga", "Sb", "Ga", "Sb", "Sb", "Al", "Sb", "Al", "Sb", "Al", "Ga", "Sb", "Ga", "Sb", "Ga", "Sb", "Sb", "Al", "Sb", "Al", "Sb", "Al", "Ga", "Sb", "Ga", "Ga", "Sb", "Sb", "Sb", "Sb", "Al", "Al", "Al", "As", "Sc", "As", "As", "As", "Sc", "Sc", "Sc", "As", "As", "As", "Sc", "Sc", "Sc", "As", "Sc", "Sc", "Sc", "Sc", "Sc", "As", "As", "As", "As", "Sc", "Sc", "Sc", "Sc", "As", "As", "As", "As", "Sc", "Sc", "Sc", "Sc", "As", "As", "As", "As"], "cartesian_positions_angstrom": [[-7.835, 6.092, -15.702], [-3.425, 3.12, -15.655], [0.886, 4.504, -15.647], [-1.245, 6.103, -15.626], [-5.593, 9.243, -15.623], [-1.258, 1.512, -15.621], [-3.436, 7.666, -15.525], [-5.541, 4.771, -15.502], [-2.388, 9.357, -13.84], [2.005, 6.017, -13.842], [-4.549, 10.726, -13.653], [-0.287, 3.018, -13.658], [-2.364, 4.538, -13.624], [-4.277, 6.196, -13.339], [-0.02, 7.878, -13.29], [-6.609, 7.872, -12.432], [-0.406, 5.572, -12.182], [-8.593, 6.17, -11.795], [-2.109, 1.61, -11.672], [-2.189, 7.564, -11.643], [-4.36, 4.82, -10.092], [-6.521, 9.154, -9.976], [0.006, 4.531, -9.762], [-4.323, 10.693, -9.709], [-2.025, 9.31, -9.648], [-2.301, 3.215, -9.609], [-4.374, 6.101, -7.737], [-6.522, 7.702, -7.696], [-0.0, 6.154, -7.63], [-4.351, 12.322, -7.615], [2.164, 7.676, -7.575], [-2.182, 7.662, -7.574], [-4.358, 4.62, -5.448], [-2.179, 9.228, -5.448], [-4.358, 10.772, -5.448], [2.179, 3.076, -5.448], [0.0, 4.62, -5.448], [-2.179, 3.076, -5.448], [-4.358, 6.152, -3.269], [-2.179, 7.684, -3.269], [4.358, 6.152, -3.269], [-6.537, 7.684, -3.269], [0.0, 6.152, -3.269], [2.179, 7.684, -3.269], [-4.358, 4.62, -1.09], [-2.179, 9.228, -1.09], [-4.358, 10.772, -1.09], [2.179, 3.076, -1.09], [0.0, 4.62, -1.09], [-2.179, 3.076, -1.09], [-4.358, 6.152, 1.09], [-2.179, 7.684, 1.09], [4.358, 6.152, 1.09], [-6.537, 7.684, 1.09], [0.0, 6.152, 1.09], [2.179, 7.684, 1.09], [-4.358, 4.62, 3.269], [-2.179, 9.228, 3.269], [-4.358, 10.772, 3.269], [2.179, 3.076, 3.269], [0.0, 4.62, 3.269], [-2.179, 3.076, 3.269], [-4.358, 6.152, 5.448], [-2.179, 7.684, 5.448], [4.358, 6.152, 5.448], [-6.537, 7.684, 5.448], [0.0, 6.152, 5.448], [2.179, 7.684, 5.448], [-4.421, 10.577, 7.456], [-2.125, 3.22, 7.513], [-4.386, 4.607, 7.567], [-2.181, 9.185, 7.67], [0.066, 4.699, 7.707], [-6.62, 9.048, 7.812], [-4.353, 12.194, 9.485], [-2.012, 1.604, 9.562], [-4.381, 6.148, 9.698], [0.09, 6.286, 9.895], [-2.23, 7.724, 9.951], [-6.642, 7.523, 10.143], [-5.32, 10.468, 11.293], [-4.026, 4.322, 11.604], [-1.867, 2.845, 11.89], [1.05, 5.435, 12.03], [-3.41, 8.817, 12.175], [-0.228, 3.919, 13.444], [-6.571, 8.723, 13.443], [1.939, 7.207, 13.539], [-4.499, 7.154, 13.574], [-2.336, 10.379, 13.659], [-2.413, 5.556, 13.719], [-0.217, 8.825, 13.791], [-4.549, 11.791, 13.772], [-7.771, 7.257, 15.511], [-5.69, 10.243, 15.525], [-1.294, 7.167, 15.571], [-3.45, 8.736, 15.602], [0.869, 5.652, 15.591], [-5.637, 5.693, 15.626], [-3.442, 4.122, 15.651], [-1.269, 2.544, 15.65], [-0.193, 8.724, 17.602], [-4.543, 11.802, 17.53], [-2.362, 5.667, 17.603], [-6.724, 8.731, 17.549], [-0.188, 4.118, 17.545], [-4.542, 7.206, 17.575], [1.981, 7.172, 17.552], [-2.365, 10.276, 17.569], [0.898, 5.65, 19.536], [-3.449, 8.741, 19.531], [-1.276, 2.58, 19.524], [-5.638, 5.65, 19.526], [-7.824, 7.185, 19.502], [-3.444, 4.133, 19.56], [-5.643, 10.262, 19.497], [-1.274, 7.197, 19.565], [-6.744, 8.717, 21.465], [-2.34, 5.664, 21.536], [-4.559, 11.777, 21.447], [-0.175, 8.76, 21.509], [-2.361, 10.273, 21.537], [1.996, 7.208, 21.494], [-4.549, 7.174, 21.488], [-0.191, 4.116, 21.518]]}, "structure_relaxed_in_r2scan": {"lattice_angstrom": [[4.358, 6.152, 0.0], [-8.716, 6.152, 0.0], [-0.031, -3.559, 39.035]], "species": ["Sc", "Sc", "As", "Sc", "Sc", "As", "As", "As", "Sc", "Sc", "As", "Sc", "As", "Sc", "Ga", "Sb", "Ga", "Ga", "Sb", "Sb", "Sb", "Al", "Sb", "Sb", "Al", "Al", "Ga", "Sb", "Ga", "Ga", "Sb", "Sb", "Sb", "Al", "Sb", "Al", "Sb", "Al", "Ga", "Sb", "Ga", "Sb", "Ga", "Sb", "Sb", "Al", "Sb", "Al", "Sb", "Al", "Ga", "Sb", "Ga", "Sb", "Ga", "Sb", "Sb", "Al", "Sb", "Al", "Sb", "Al", "Ga", "Sb", "Ga", "Sb", "Ga", "Sb", "Sb", "Al", "Sb", "Al", "Sb", "Al", "Ga", "Sb", "Ga", "Ga", "Sb", "Sb", "Sb", "Sb", "Al", "Al", "Al", "As", "Sc", "As", "As", "As", "Sc", "Sc", "Sc", "As", "As", "As", "Sc", "Sc", "Sc", "As", "Sc", "Sc", "Sc", "Sc", "Sc", "As", "As", "As", "As", "Sc", "Sc", "Sc", "Sc", "As", "As", "As", "As", "Sc", "Sc", "Sc", "Sc", "As", "As", "As", "As"], "cartesian_positions_angstrom": [[-7.824, 6.099, -15.679], [-3.422, 3.12, -15.644], [0.896, 4.514, -15.642], [-1.24, 6.097, -15.592], [-5.594, 9.234, -15.629], [-1.258, 1.504, -15.618], [-3.432, 7.669, -15.51], [-5.533, 4.764, -15.474], [-2.401, 9.352, -13.838], [2.01, 6.023, -13.854], [-4.557, 10.732, -13.63], [-0.285, 3.034, -13.703], [-2.368, 4.529, -13.552], [-4.278, 6.205, -13.361], [-0.016, 7.896, -13.272], [-6.634, 7.845, -12.43], [-0.413, 5.594, -12.154], [-8.597, 6.149, -11.76], [-2.063, 1.638, -11.704], [-2.192, 7.559, -11.626], [-4.371, 4.829, -10.089], [-6.524, 9.129, -9.988], [0.007, 4.519, -9.743], [-4.326, 10.682, -9.696], [-2.022, 9.312, -9.623], [-2.308, 3.211, -9.609], [-4.374, 6.092, -7.721], [-6.522, 7.686, -7.691], [-0.0, 6.154, -7.617], [-4.354, 12.319, -7.602], [2.161, 7.67, -7.576], [-2.187, 7.649, -7.568], [-4.358, 4.62, -5.448], [-2.179, 9.228, -5.448], [-4.358, 10.772, -5.448], [2.179, 3.076, -5.448], [0.0, 4.62, -5.448], [-2.179, 3.076, -5.448], [-4.358, 6.152, -3.269], [-2.179, 7.684, -3.269], [4.358, 6.152, -3.269], [-6.537, 7.684, -3.269], [0.0, 6.152, -3.269], [2.179, 7.684, -3.269], [-4.358, 4.62, -1.09], [-2.179, 9.228, -1.09], [-4.358, 10.772, -1.09], [2.179, 3.076, -1.09], [0.0, 4.62, -1.09], [-2.179, 3.076, -1.09], [-4.358, 6.152, 1.09], [-2.179, 7.684, 1.09], [4.358, 6.152, 1.09], [-6.537, 7.684, 1.09], [0.0, 6.152, 1.09], [2.179, 7.684, 1.09], [-4.358, 4.62, 3.269], [-2.179, 9.228, 3.269], [-4.358, 10.772, 3.269], [2.179, 3.076, 3.269], [0.0, 4.62, 3.269], [-2.179, 3.076, 3.269], [-4.358, 6.152, 5.448], [-2.179, 7.684, 5.448], [4.358, 6.152, 5.448], [-6.537, 7.684, 5.448], [0.0, 6.152, 5.448], [2.179, 7.684, 5.448], [-4.422, 10.583, 7.458], [-2.125, 3.224, 7.516], [-4.382, 4.624, 7.575], [-2.178, 9.199, 7.661], [0.069, 4.71, 7.699], [-6.616, 9.044, 7.816], [-4.345, 12.214, 9.464], [-2.018, 1.584, 9.551], [-4.382, 6.173, 9.704], [0.068, 6.281, 9.91], [-2.234, 7.754, 9.95], [-6.656, 7.532, 10.162], [-5.329, 10.491, 11.289], [-3.968, 4.327, 11.595], [-1.841, 2.843, 11.869], [1.051, 5.43, 12.029], [-3.433, 8.84, 12.169], [-0.224, 3.933, 13.443], [-6.57, 8.711, 13.485], [1.942, 7.208, 13.524], [-4.501, 7.153, 13.561], [-2.333, 10.386, 13.655], [-2.42, 5.565, 13.739], [-0.211, 8.835, 13.791], [-4.548, 11.776, 13.774], [-7.77, 7.249, 15.515], [-5.688, 10.253, 15.544], [-1.286, 7.173, 15.577], [-3.444, 8.741, 15.584], [0.875, 5.654, 15.604], [-5.634, 5.696, 15.65], [-3.44, 4.117, 15.658], [-1.265, 2.543, 15.658], [-0.194, 8.731, 17.622], [-4.543, 11.802, 17.545], [-2.358, 5.67, 17.613], [-6.72, 8.728, 17.565], [-0.189, 4.116, 17.545], [-4.534, 7.213, 17.568], [1.981, 7.176, 17.55], [-2.362, 10.272, 17.556], [0.898, 5.652, 19.535], [-3.451, 8.74, 19.523], [-1.275, 2.583, 19.518], [-5.636, 5.658, 19.51], [-7.823, 7.184, 19.492], [-3.443, 4.137, 19.548], [-5.643, 10.265, 19.488], [-1.272, 7.199, 19.556], [-6.748, 8.718, 21.434], [-2.346, 5.668, 21.517], [-4.555, 11.778, 21.43], [-0.174, 8.759, 21.484], [-2.362, 10.272, 21.51], [2.0, 7.212, 21.482], [-4.55, 7.181, 21.481], [-0.195, 4.115, 21.521]]}}], "notes_on_the_results": {"notes": ["the search could add or remove atoms at the chemical potentials given, as if from a reservoir, and the interface energy includes what that gained; had the two crystals been their only source, with pure elements left over or the alloy's proportions shifted, the same cells would give 1.39 J/m², or less if those elements reacted in turn"]}, "run_times": ["structure search with the learned potential PET-MAD (125 atoms): 653 s on 16 vCPUs (AMD EPYC).", "r²SCAN relaxation in our DFT code (125 atoms): 101 s on 16 vCPUs (AMD EPYC).", "r²SCAN single point in our DFT code (125 atoms): 1,508 s on 16 vCPUs (Intel Xeon)."]}